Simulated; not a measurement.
{"formula": "PtSe", "space_group": "P4_2/m", "property": "elastic stiffness", "method": {"name": "r²SCAN, from the stresses under strains of about 1% with the atoms relaxed, at 0 K", "program": "dft", "known_error": "In our tests of r²SCAN on semiconductors and insulators without moments, the bulk modulus was typically 6% from the measured one (167 crystals), and the shear modulus 4%, mostly too high (57). The strained cells have tetrahedra with Blöchl's correction."}, "notes": ["The constants are the independent ones, in Voigt's notation, with x along a and y in the plane of a and b.", "The first three moduli are a polycrystal's, as Hill's means of Reuss's and Voigt's bounds, and they give the sound speeds and the Debye temperature. The hydrostatic bulk modulus is a single crystal's, in the limit of zero pressure. The minimum conductivity is Cahill's estimate of what vibrations alone would carry in the same solid fully disordered, at high temperature, and isn't the crystal's.", "An elastically stable crystal can still have unstable vibrations.", "The values leave out spin–orbit coupling."], "caution": "The crystal's structure or ground state is in some doubt; see the notes after the results.", "values": {"bulk_modulus_GPa": 132, "shear_modulus_GPa": 40.2, "young_modulus_GPa": 109, "poisson_ratio": 0.36, "elastically_stable": true, "elastic_constants_GPa": {"C11": 191, "C12": 101, "C13": 96.7, "C33": 218, "C44": 31.6, "C66": 46.8, "C16": -16.6}, "density_g_per_cm3": 11.5, "hydrostatic_bulk_modulus_GPa": 132, "bulk_modulus_bounds_GPa": [132, 132], "shear_modulus_bounds_GPa": [38.0, 42.3], "universal_anisotropy_index": 0.56, "bulk_over_shear_modulus": 3.28, "young_moduli_along_x_y_z_GPa": [113, 113, 153], "linear_compressibilities_along_x_y_z_per_TPa": [2.71, 2.71, 2.19], "longitudinal_sound_speed_km_per_s": 4.02, "transverse_sound_speed_km_per_s": 1.87, "mean_sound_speed_km_per_s": 2.11, "debye_temperature_K": 232, "minimum_lattice_thermal_conductivity_W_per_m_K": 0.59}, "structure": {"cell": {"a": 6.761, "c": 6.948}, "sites": [["Pt", "2c", 0, 0.5, 0], ["Pt", "2e", 0, 0, 0.25], ["Pt", "4j", 0.4707, 0.2573, 0], ["Se", "8k", 0.194, 0.3072, 0.2274]], "relaxed_in": "r²SCAN", "starting_structure": "a calculated one from the Open Quantum Materials Database"}, "ground_state": {"method": "r²SCAN", "program": "dft", "energy_above_hull_meV_per_atom": 17, "magnetic_order": "none"}, "notes_on_the_results": {"notes": ["The remaining notes are on the crystal's structure and ground state.", "The ground state's band edges weren't searched for again with spin–orbit coupling, so its gap with that may be too wide.", "In r²SCAN, a gap as narrow as this crystal's is often half the real one, or less."]}, "run_times": {"this_property": ["r²SCAN relaxation in a fixed cell for the elastic constants, 5 runs (16 atoms, 10×10×10 k-mesh): from 37 s (3 steps) to 1.7 min (6 steps) on 16 vCPUs (AMD EPYC), summing to 6.6 min.", "r²SCAN single point for the elastic constants (16 atoms, 10×10×10 k-mesh): 30 s on 16 vCPUs (AMD EPYC).", "Together these used 1.9 vCPU-hours."]}}